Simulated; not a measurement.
{"formula": "EuAl2Ge2", "space_group": "P-3m1", "property": "band gap", "method": {"name": "HSE06, without phonons or spin–orbit coupling", "program": "dft", "known_error": "In our tests HSE06 closed several narrow gaps, of up to 0.3 eV, and an optical one of 0.75 eV. A zero can also be false where the real crystal has a lower symmetry."}, "notes": ["The remaining notes are on the crystal's structure and ground state.", "r²SCAN puts Eu's filled 4f levels too high, which narrows the gap of a compound of divalent Eu or closes it, and its volume can be 5% too small.", "r²SCAN can choose the wrong magnetic order in a metal."], "caution": "The crystal's structure or ground state is in some doubt; see the notes after the results.", "values": {"band_gap_eV": 0.0}, "structure": {"cell": {"a": 4.217, "c": 7.186}, "sites": [["Eu", "1a", 0, 0, 0], ["Al", "2d", "1/3", "2/3", 0.3709], ["Ge", "2d", "1/3", "2/3", 0.7339]], "relaxed_in": "r²SCAN", "starting_structure": "a measured one from the Crystallography Open Database"}, "ground_state": {"method": "r²SCAN", "program": "dft", "energy_above_hull_meV_per_atom": 0, "band_gap_eV": 0.0, "magnetic_order": "ferromagnetic", "kind_of_order_is_decided_in_this_method": false}, "notes_on_the_results": {"notes": ["Neither spin has a gap at the Fermi level in HSE06.", "The remaining notes are on the crystal's structure and ground state.", "The magnetic order is undecided, since the lowest states are too close to rank with confidence."]}, "run_times": {"this_property": ["HSE06 single point with band energies, 2 runs (5 atoms, 196 k-points, bands at 6 k-points, spin-polarised): 1.9 to 2.0 min each on 16 vCPUs (AMD EPYC).", "PBEsol+U single point, 2 runs (5 atoms, 36 k-points, spin-polarised): 5 s each on 4 vCPUs (AMD EPYC).", "PBEsol+U search for the lowest filling of the orbitals (5 atoms, 36 k-points, spin-polarised, light settings): 4 s on 4 vCPUs (AMD EPYC).", "Together these used 65 vCPU-minutes."]}}